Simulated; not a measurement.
{"series": "Guests put into the same voids of amorphous Ta₃₆Si₁₄N₅₀, in which only the guest changes", "guest": "La", "host": "amorphous Ta₃₆Si₁₄N₅₀", "what": "One extra La atom, put in turn into each cell's roomiest void and the roomiest that lies 4.5 Å or more from that, and the lowest way that was found out of the place in which it comes to rest. That can be the site of a host atom, which it has pushed away. These are single hops, often uphill or with neighbours moving too, and not a path across the film.", "method": "Plane-wave PAW DFT in our DFT code, in neutral cells at the host's own lattice, with a Gaussian smearing of 0.1 eV and no vibrational terms. r²SCAN relaxed the atoms to about 0.025 eV/Å, and ran climbing-image elastic bands to 0.06, at the one k-point (¼, ¼, ¼) and without the program's default test that a top has only one unstable direction. Its energies are single points with a search for lower electronic states, on a shifted 2×2×2 mesh, with a smooth cutoff centred on 510 eV, and are extrapolated to no smearing. PBEsol and RPBE have the same structures, scaled to the host's volume in that functional, with no relaxation or search of their own, so a very low barrier can come out negative. They start from r²SCAN's state, or for a foreign guest from V to Ni afresh, with a moment on it.", "search": "The learned potential PET-MAD-S 1.6 let the guest fall, up to six times, to any lower state that it found within 2 Å or behind a barrier under 0.3 eV. It then pulled it in up to 16 directions until it rested in a well 2 Å or more away, and relaxed up to six of those paths. r²SCAN ran up to four of the lowest. From r²SCAN's start, another learned potential then made bands to up to 32 points around the guest, and r²SCAN ran up to three of the lowest. Where r²SCAN met a lower start, both searches proposed again from there, for up to six rounds in all. r²SCAN's lowest band from the last start that moves the guest 1.8 Å or more is given, with any that ends in a well preferred.", "definitions": "The solution energy is the cell's with the guest, less the host's and that of an atom of the guest's element. Where the host relaxed to a lower state once the guest was taken out, that state is the reference (host_settled_by_eV). The barrier is the path's top over its start, and the top over the element is the sum of those two. Any settling of the glass along the path counts in its top and end. Where the guest's resting place includes the chief moves of a still lower state, which the same cell reached once a guest was taken out in another run, that one is the reference (host_settled_in_another_run_by_eV). An element's reference is its crystal, relaxed in each functional: double hexagonal close-packed La. A rate is (kT/h) exp(−barrier/kT), with that prefactor assumed, for a guest that is already at the start. It ignores the hop back, and so is no rate of diffusion. Neighbours lie within 0.45 Å of the sum of the two covalent radii. Charges and volumes are Bader's, and are null where the program warned of unstable basins at or beside the guest, and for Be, whose charges proved erratic. Moments are Hirshfeld's, and in a host that is otherwise no magnet a small one on the cell alone may be an artefact. atoms_near lists those within 3.6 Å of the guest, by their x, y and z from it in Å. band is at the one k-point, and gives each image's distance of the guest from its start in Å, and its energy in eV. Of the other bands, an unfinished one was usually stopped as too high, so its top is no saddle, and one to no well ends under 0.05 eV below its top. band's_warnings are the program's own codes. estimated_change_at_a_relaxed_volume_eV comes from the pressures and the bulk modulus, and isn't included in any value.", "lab_check": "This missed its check. It rests on three loose measurements of Cu's activation energy, with a mark of 25% on average. The last probably includes the energy of solution, and our mean top over the element is 58% under it. We found no value that we could use for amorphous Ta–N, Ta–Si–N, Ti–Si–N, W–N or a carbide. In 32 scored cases in metallic glasses the same barrier was on average 53% off, and too low in all. So these single hops' barriers and rates shouldn't be taken for those of long-range diffusion. No solution energy was checked.", "known_errors": "Sites differ, so in nitrides and carbides a case's mean solution energy has a standard error of about 0.24 eV (34% of its typical size), and its mean barrier one of 0.23 eV (18%). In other hosts those are 0.16 eV (26%) and 0.18 eV (16%). A missed path leaves a barrier too high, and a missed site leaves a solution energy too high and usually its barrier too low. A settling of the glass that no run exposed counts as binding, and leaves a solution energy too low. The later rounds of the search lowered the first round's top by over 0.1 eV in 161 of 791 voids. In 5% of hops the motion across the top is chiefly the host's, so the barrier of the guest's own step may differ. In 15 cases, a search twice as hard from another seed moved 90 solution energies by a mean of 0.24 eV (31% of their mean size): 22 down and 14 up by over 0.1 eV, and at worst by 2.0. It moved 88 barriers by a mean of 0.29 eV (22% of their mean size): 22 down and 24 up by over 0.1 eV, and at worst by 2.5. It moved those 15 cases' mean barriers by a mean of 0.16 eV (12% of their mean size). Going from the one k-point to the mesh moved 1309 barriers of voids and vacancies by a mean of 0.05 eV (5% of their mean size), and a 3×3×3 mesh then moved 16 voids' barriers by a mean of 0.02 eV (1% of their mean size). VASP's r²SCAN, on the same structures, differed from 23 barriers by a mean of 0.005 eV (0.5% of their mean size). The test of a top's order left 13 voids' barriers unchanged, 12 of them in metallic glasses. Three more, in trial cells of nitrides, gave no comparison, as the repeat found a lower start. No larger cell was tried.", "the_host": {"cells": "3 periodic cells with no surface, chosen from four or five for a low energy and no strong Bragg peak, though so small a cell can be partly ordered or demixed. Learned potentials quenched them from the melt (NEP89, under 1 GPa, at about 500 K/ps; PET-MAD-S 1.6 at about 200 K/ps), with springs to keep hot anions from pairing. The learned PET-MAD-S 1.6 annealed each briefly and kept whichever of 320 or more local disturbances, swaps of unlike atoms among them, lowered it, and r²SCAN relaxed it to about zero stress. Such a glass can still settle further, and a deposited film can be more porous, less pure or crystalline.", "atoms_in_a_cell": {"N": 56, "Si": 16, "Ta": 40}, "in_r²SCAN_without_spin": {"density_g_cm3": 10.23, "one_cell's_rough_bulk_modulus_GPa": 190, "states_at_the_Fermi_level_per_eV_and_atom": 0.2}}, "over_the_voids": {"solution_energy_eV": {"count": 6, "mean": {"r²SCAN": -1.4, "PBEsol": -1.99, "RPBE": -1.18}, "r²SCAN's_range": [-2.18, -0.02], "r²SCAN's_standard_error": 0.34, "methods'_agreement_beyond_0.05_eV": {"on_each_member's_sign": {"agree": 5, "disagree": 0, "too_close_to_tell": 1}, "on_each_pair's_order": {"agree": 14, "disagree": 1}}}, "barrier_eV": {"count": 5, "mean": {"r²SCAN": 3.43, "PBEsol": 3.25, "RPBE": 3.06}, "r²SCAN's_range": [2.44, 6.33], "r²SCAN's_standard_error": 0.73, "methods'_agreement_beyond_0.05_eV": {"on_each_member's_sign": {"agree": 5, "disagree": 0}, "on_each_pair's_order": {"agree": 9, "disagree": 1}}}, "top_over_the_element_eV": {"count": 5, "mean": {"r²SCAN": 2.04, "PBEsol": 1.22, "RPBE": 1.9}, "r²SCAN's_range": [4.2], "r²SCAN's_standard_error": 0.66, "methods'_agreement_beyond_0.05_eV": {"on_each_member's_sign": {"agree": 4, "disagree": 0, "too_close_to_tell": 1}, "on_each_pair's_order": {"agree": 8, "disagree": 1, "too_close_to_tell": 1}}}}, "voids": [{"cell": 1, "solution_energy_eV": {"r²SCAN": -2.18, "PBEsol": -2.94, "RPBE": -1.7}, "barrier_eV": {"PBEsol": 2.96, "RPBE": 2.43}, "top_over_the_element_eV": {"PBEsol": 0.02, "RPBE": 0.73}, "end_over_start_eV": {"PBEsol": 2.84, "RPBE": 2.32}, "log10_of_the_hop's_rate_per_s": {"100 °C": {"r²SCAN": -24.5, "PBEsol": -27.1, "RPBE": -19.9, "spread": 7.2}, "400 °C": {"r²SCAN": -7.6, "PBEsol": -9.0, "RPBE": -5.0, "spread": 4.0}}, "host_settled_in_another_run_by_eV": {"r²SCAN": 0.19}, "in_r²SCAN": {"start's_distance_from_the_void_Å": 1.4, "at_the_start": {"neighbours": {"N": {"count": 8, "shortest_Å": 2.41, "mean_Å": 2.73}, "Si": {"count": 4, "shortest_Å": 2.97, "mean_Å": 3.1}, "Ta": {"count": 7, "shortest_Å": 3.17, "mean_Å": 3.66}}, "charge_e": 1.9, "volume_Å³": 19.0, "moment_μB": 0.0, "atoms_near": "N 0.37 -1.58 -1.78; N -1.00 -1.10 1.94; N -0.05 2.20 1.12; N -2.40 0.98 0.65; N 2.48 -0.14 -1.18; N 2.60 0.48 1.19; Si -2.59 -0.58 1.34; Si 1.49 -0.44 -2.54; N -1.96 0.16 -2.25; Ta 1.47 1.48 2.39; Si 1.09 -2.87 -0.93; N 0.69 1.14 -2.93; Si -1.76 2.45 1.24; N 0.70 -3.12 0.74; N -3.25 -1.38 -0.12; Ta -1.86 -1.76 -2.46; Ta -2.72 1.85 -1.42"}, "host_atoms_displaced_over_1_Å_at_the_start": {"N": 4, "Si": 1, "Ta": 1}, "rise_in_the_cell's_pressure_on_insertion_GPa": 0.5, "estimated_change_at_a_relaxed_volume_eV": {"solution_energy": -0.01, "barrier": -0.16}, "at_the_top": {"neighbours": {"N": {"count": 7, "shortest_Å": 2.3, "mean_Å": 2.67}, "Si": {"count": 3, "shortest_Å": 2.87, "mean_Å": 3.24}, "Ta": {"count": 8, "shortest_Å": 2.99, "mean_Å": 3.51}}, "charge_e": 1.79, "volume_Å³": 18.7, "moment_μB": 0.0, "atoms_near": "N -1.00 -1.47 -1.46; N 2.40 -0.01 -0.08; N -2.42 0.50 -0.13; N -1.08 -0.86 2.11; N 0.96 2.00 1.59; Si 2.35 1.07 1.26; Ta -2.52 -1.58 0.22; N 1.62 2.38 -1.07; N 1.58 -2.50 1.26; Ta 0.09 3.22 -0.04; Si -0.44 -1.05 -3.01; Ta 2.40 0.58 -2.08; N 1.31 -1.02 -2.78; Ta -2.47 0.76 2.04; N -1.15 -3.15 0.38; N -1.49 2.75 1.46; N 2.52 -0.09 2.52; Ta -0.17 -2.71 2.36"}, "moving_most_across_the_top": "the guest", "at_the_end": {"neighbours": {"N": {"count": 8, "shortest_Å": 2.32, "mean_Å": 2.69}, "Si": {"count": 2, "shortest_Å": 2.9, "mean_Å": 3.1}, "Ta": {"count": 8, "shortest_Å": 2.95, "mean_Å": 3.41}}, "charge_e": 1.77, "volume_Å³": 18.5, "moment_μB": 0.0}, "jump_Å": 3.59, "neighbours_left_behind": 14, "other_atoms_that_moved_over_1_Å": ["Ta 1.5"], "band": [[0.0, 0.0], [0.2, 0.5], [0.2, 1.02], [0.2, 0.7], [0.4, 0.85], [0.9, 1.22], [1.4, 1.64], [2.0, 2.18], [2.6, 2.61], [3.1, 2.81], [3.6, 2.7]], "other_bands'_tops_eV": ["6.82", "6.87 (unfinished)", "4.01 (unfinished)"], "moved_with_spin": false, "rise_in_the_cell's_pressure_from_start_to_top_GPa": 2.19}}, {"cell": 1, "doubts": ["Some of these results are doubtful; see the notes after them."], "solution_energy_eV": {"r²SCAN": -1.77, "PBEsol": -2.06, "RPBE": -1.45}, "barrier_eV": {"r²SCAN": 2.52, "PBEsol": 2.12, "RPBE": 2.28}, "top_over_the_element_eV": {"r²SCAN": 0.74, "PBEsol": 0.06, "RPBE": 0.82}, "end_over_start_eV": {"r²SCAN": 1.77, "PBEsol": 1.51, "RPBE": 1.35}, "log10_of_the_hop's_rate_per_s": {"100 °C": {"r²SCAN": -21.1, "PBEsol": -15.7, "RPBE": -17.8, "spread": 5.4}, "400 °C": {"r²SCAN": -5.7, "PBEsol": -2.7, "RPBE": -3.9, "spread": 3.0}}, "in_r²SCAN": {"start's_distance_from_the_void_Å": 1.0, "at_the_start": {"neighbours": {"N": {"count": 6, "shortest_Å": 2.31, "mean_Å": 2.51}, "Si": {"count": 3, "shortest_Å": 3.06, "mean_Å": 3.21}, "Ta": {"count": 10, "shortest_Å": 3.18, "mean_Å": 3.68}}, "charge_e": 1.86, "volume_Å³": 18.5, "moment_μB": 0.0, "atoms_near": "N 1.59 0.81 -1.46; N -2.31 -0.21 -0.45; N -1.29 1.65 1.17; N 1.01 -2.22 -0.44; N 1.60 -0.87 2.02; N -1.07 -1.50 2.13; Si -2.81 0.98 0.70; Si 0.89 2.47 -1.63; Ta 0.65 -2.74 1.47; Ta 0.32 -2.31 -2.38; Ta 0.00 -0.22 3.36; N 2.67 1.83 1.17; Si 2.56 0.53 2.29; Ta -1.34 3.32 -0.25"}, "host_atoms_displaced_over_1_Å_at_the_start": {"Ta": 2}, "rise_in_the_cell's_pressure_on_insertion_GPa": 2.49, "estimated_change_at_a_relaxed_volume_eV": {"solution_energy": -0.21, "barrier": 0.07}, "at_the_top": {"neighbours": {"N": {"count": 7, "shortest_Å": 2.35, "mean_Å": 2.64}, "Si": {"count": 3, "shortest_Å": 3.02, "mean_Å": 3.13}, "Ta": {"count": 8, "shortest_Å": 3.11, "mean_Å": 3.53}}, "charge_e": 1.82, "volume_Å³": 18.3, "moment_μB": 0.0, "atoms_near": "N -1.86 1.42 0.19; N 1.65 -1.10 1.59; N 0.87 0.04 -2.39; N 2.25 1.43 0.18; N -1.37 -2.07 1.16; N -2.17 -0.50 -1.66; N 0.57 -2.45 -1.35; Si 2.56 0.43 1.54; Ta -0.74 -1.57 -2.58; Si 0.33 1.77 -2.58; Ta -1.14 2.47 1.71; Ta 0.11 -3.16 0.57; Si -3.14 0.55 -0.55; Ta 2.82 0.76 -1.84; N -1.64 1.04 2.91; Ta 1.28 3.25 -0.37; N 1.75 1.09 2.89"}, "moving_most_across_the_top": "N, 5.1 Å from the guest", "at_the_end": {"neighbours": {"N": {"count": 7, "shortest_Å": 2.36, "mean_Å": 2.58}, "Si": {"count": 3, "shortest_Å": 2.75, "mean_Å": 3.14}, "Ta": {"count": 6, "shortest_Å": 3.23, "mean_Å": 3.64}}, "charge_e": 1.95, "volume_Å³": 19.1, "moment_μB": 0.0}, "jump_Å": 4.19, "neighbours_left_behind": 13, "other_atoms_that_moved_over_1_Å": ["Ta 2.1", "Ta 1.9", "N 1.7", "Ta 1.4", "Si 1.2", "N 1.1", "N 1.1"], "band": [[0.0, 0.0], [0.6, 1.0], [1.0, 0.66], [1.0, 2.18], [1.1, 2.57], [1.1, 2.36], [1.1, 0.95], [1.2, 0.23], [3.1, 1.6], [4.4, 1.13], [4.2, 1.92]], "band_ended_unconverged_with_forces_eV_Å": {"at_its_top": 0.026, "largest": 0.067}, "moved_with_spin": false, "rise_in_the_cell's_pressure_from_start_to_top_GPa": -0.51}, "notes_on_the_results": {"doubts": ["The motion across the top is chiefly that of other atoms, so the barrier of the hopping atom's own step may differ."]}}, {"cell": 2, "doubts": ["Some of these results are doubtful; see the notes after them."], "solution_energy_eV": {"r²SCAN": -2.13, "PBEsol": -2.57, "RPBE": -1.79}, "barrier_eV": {"r²SCAN": 6.33, "PBEsol": 5.68, "RPBE": 5.59}, "top_over_the_element_eV": {"r²SCAN": 4.2, "PBEsol": 3.1, "RPBE": 3.8}, "end_over_start_eV": {"r²SCAN": 3.85, "PBEsol": 3.08, "RPBE": 3.3}, "log10_of_the_hop's_rate_per_s": {"100 °C": {"r²SCAN": -72.6, "PBEsol": -63.8, "RPBE": -62.7, "spread": 9.9}, "400 °C": {"r²SCAN": -34.2, "PBEsol": -29.3, "RPBE": -28.7, "spread": 5.5}}, "host_settled_by_eV": {"r²SCAN": 0.41}, "in_r²SCAN": {"start's_distance_from_the_void_Å": 1.4, "at_the_start": {"neighbours": {"N": {"count": 7, "shortest_Å": 2.44, "mean_Å": 2.63}, "Si": {"count": 3, "shortest_Å": 2.88, "mean_Å": 3.07}, "Ta": {"count": 9, "shortest_Å": 3.13, "mean_Å": 3.59}}, "charge_e": null, "moment_μB": 0.0, "atoms_near": "N -1.38 -1.28 -1.55; N 0.43 0.71 2.32; N 1.66 1.85 -0.12; N 2.38 -0.73 0.74; N 0.22 -1.94 1.74; N -2.30 -0.37 1.36; Si 2.79 0.45 -0.56; Si 1.72 -0.06 -2.50; N -1.27 1.47 -2.42; Ta -0.97 -0.73 2.89; Ta 0.60 2.38 -2.17; Si -2.02 -0.06 -2.59; Ta -3.06 -1.28 -0.27; Ta 2.02 2.04 1.97; Ta 1.89 -0.90 2.89"}, "host_atoms_displaced_over_1_Å_at_the_start": {"N": 1, "Si": 2, "Ta": 1}, "rise_in_the_cell's_pressure_on_insertion_GPa": 1.39, "estimated_change_at_a_relaxed_volume_eV": {"solution_energy": -0.11, "barrier": -0.14}, "at_the_top": {"neighbours": {"N": {"count": 5, "shortest_Å": 2.25, "mean_Å": 2.71}, "Si": {"count": 5, "shortest_Å": 2.65, "mean_Å": 2.92}, "Ta": {"count": 5, "shortest_Å": 2.79, "mean_Å": 3.65}}, "charge_e": 1.41, "volume_Å³": 19.9, "moment_μB": 0.0, "atoms_near": "N -1.86 -0.99 0.78; N -1.80 1.71 -0.06; N 0.48 -1.40 -2.15; Si 1.02 -2.34 -0.73; Si 2.63 0.11 -0.61; Si -2.73 0.21 -0.24; Ta 0.01 2.78 0.26; Si 2.34 0.60 1.79; N 1.25 1.99 2.01; N -2.49 -0.39 -1.85; Ta -1.59 -3.05 0.44; Si 1.22 -0.27 -3.23"}, "moving_most_across_the_top": "the guest", "at_the_end": {"neighbours": {"N": {"count": 5, "shortest_Å": 2.44, "mean_Å": 2.57}, "Si": {"count": 5, "shortest_Å": 2.63, "mean_Å": 2.96}, "Ta": {"count": 6, "shortest_Å": 2.85, "mean_Å": 3.15}}, "charge_e": 1.13, "volume_Å³": 17.9, "moment_μB": 0.0}, "jump_Å": 4.39, "neighbours_left_behind": 15, "other_atoms_that_moved_over_1_Å": ["Si 1.0"], "band": [[0.0, 0.0], [0.1, 0.27], [0.1, 0.44], [0.5, 1.09], [1.1, 3.1], [1.7, 5.42], [2.4, 6.32], [3.0, 5.88], [3.6, 4.95], [4.0, 4.34], [4.4, 3.91]], "other_bands'_tops_eV": ["6.51"], "moved_with_spin": false, "rise_in_the_cell's_pressure_from_start_to_top_GPa": 1.07}, "notes_on_the_results": {"doubts": ["The host settled by 0.4 eV around this guest, so its cell is no longer quite the one that other guests met."]}}, {"cell": 2, "doubts": ["Some of these results are doubtful; see the notes after them."], "solution_energy_eV": {"r²SCAN": -0.02, "PBEsol": -0.88, "RPBE": -0.09}, "barrier_eV": {"r²SCAN": 2.44, "RPBE": 2.24}, "top_over_the_element_eV": {"r²SCAN": 2.42, "PBEsol": 1.39, "RPBE": 2.15}, "end_over_start_eV": {"r²SCAN": 2.27, "PBEsol": 2.53, "RPBE": 2.16}, "log10_of_the_hop's_rate_per_s": {"100 °C": {"r²SCAN": -20.0, "PBEsol": -17.8, "RPBE": -17.3, "spread": 2.7}, "400 °C": {"r²SCAN": -5.1, "PBEsol": -3.8, "RPBE": -3.6, "spread": 1.5}}, "host_settled_in_another_run_by_eV": {"r²SCAN": 1.14}, "in_r²SCAN": {"start's_distance_from_the_void_Å": 0.2, "at_the_start": {"neighbours": {"N": {"count": 8, "shortest_Å": 2.4, "mean_Å": 2.67}, "Si": {"count": 4, "shortest_Å": 2.94, "mean_Å": 3.2}, "Ta": {"count": 8, "shortest_Å": 3.08, "mean_Å": 3.32}}, "charge_e": 1.62, "volume_Å³": 17.0, "moment_μB": 0.0, "cell's_moment_μB": 0.4, "atoms_near": "N 0.99 -1.93 1.03; N -1.30 -1.92 -0.68; N 0.28 0.31 2.46; N -1.30 2.13 -0.61; N 1.49 1.98 0.83; N 0.97 -1.28 -2.13; Si -0.81 -1.46 -2.42; N -2.05 -0.13 -2.16; Ta 2.37 0.41 1.91; Ta 0.82 2.78 -1.05; Ta -3.05 -0.92 -0.20; Ta 2.26 -2.21 -0.50; Si -1.75 1.55 -2.19; N 2.13 1.41 -1.95; Si 3.11 0.32 -0.89; Ta -0.68 -3.10 0.88; N -1.73 -1.88 2.09; Ta -1.77 0.03 2.81; Si -2.56 2.19 0.58; N -1.84 2.08 2.15; N -0.24 1.94 -2.92"}, "host_atoms_displaced_over_1_Å_at_the_start": {"N": 2, "Si": 1}, "rise_in_the_cell's_pressure_on_insertion_GPa": 2.88, "estimated_change_at_a_relaxed_volume_eV": {"solution_energy": -0.14, "barrier": 0.02}, "at_the_top": {"neighbours": {"N": {"count": 9, "shortest_Å": 2.37, "mean_Å": 2.73}, "Si": {"count": 3, "shortest_Å": 2.96, "mean_Å": 3.12}, "Ta": {"count": 8, "shortest_Å": 3.08, "mean_Å": 3.47}}, "charge_e": 1.72, "volume_Å³": 17.9, "moment_μB": 0.0, "atoms_near": "N -0.92 -1.96 -0.96; N 1.34 -1.82 0.86; N -0.92 2.22 -0.83; N 0.77 0.37 2.39; N 1.85 1.94 0.61; N -1.18 -1.75 2.01; N -1.57 -0.09 -2.48; N 1.42 -1.17 -2.30; Si -0.34 -1.38 -2.59; Ta -1.30 0.11 2.78; Ta -0.36 -3.02 0.67; N -1.34 2.11 1.94; Si -1.37 1.58 -2.42; Si -2.13 2.36 0.42; Ta 1.24 2.69 -1.28; Ta 2.79 0.35 1.66; Ta 2.61 -2.05 -0.65"}, "moving_most_across_the_top": "Ta, 4.0 Å from the guest", "at_the_end": {"neighbours": {"N": {"count": 8, "shortest_Å": 2.22, "mean_Å": 2.65}, "Si": {"count": 4, "shortest_Å": 2.87, "mean_Å": 3.21}, "Ta": {"count": 7, "shortest_Å": 2.93, "mean_Å": 3.47}}, "charge_e": 1.79, "volume_Å³": 17.7, "moment_μB": 0.0}, "jump_Å": 2.24, "neighbours_left_behind": 11, "other_atoms_that_moved_over_1_Å": ["Ta 2.4"], "band": [[0.0, 0.0], [0.1, 0.27], [0.3, 0.98], [0.4, 1.93], [0.5, 2.62], [0.5, 2.44], [0.7, 2.32], [0.8, 2.23], [1.3, 2.49], [1.8, 2.53], [2.2, 2.43]], "band's_warnings": ["neb_end_point"], "moved_with_spin": false, "rise_in_the_cell's_pressure_from_start_to_top_GPa": -0.15}, "notes_on_the_results": {"doubts": ["The motion across the top is chiefly that of other atoms, so the barrier of the hopping atom's own step may differ."]}}, {"cell": 3, "no_barrier": "The search confirmed no path to another well. That sets no bound on its barrier.", "solution_energy_eV": {"r²SCAN": -1.46, "PBEsol": -1.84, "RPBE": -1.31}, "in_r²SCAN": {"start's_distance_from_the_void_Å": 1.8, "at_the_start": {"neighbours": {"N": {"count": 7, "shortest_Å": 2.54, "mean_Å": 2.76}, "Si": {"count": 4, "shortest_Å": 3.24, "mean_Å": 3.46}, "Ta": {"count": 7, "shortest_Å": 3.33, "mean_Å": 3.68}}, "charge_e": 1.92, "volume_Å³": 20.4, "moment_μB": 0.0}, "host_atoms_displaced_over_1_Å_at_the_start": {"N": 2, "Ta": 2}, "rise_in_the_cell's_pressure_on_insertion_GPa": 3.48, "estimated_change_at_a_relaxed_volume_eV": {"solution_energy": -0.3}}}, {"cell": 3, "solution_energy_eV": {"r²SCAN": -0.85, "PBEsol": -1.67, "RPBE": -0.75}, "barrier_eV": {"r²SCAN": 3.09, "PBEsol": 3.2, "RPBE": 2.75}, "top_over_the_element_eV": {"r²SCAN": 2.24, "PBEsol": 1.53, "RPBE": 2.0}, "end_over_start_eV": {"r²SCAN": 2.57, "PBEsol": 2.54, "RPBE": 2.19}, "log10_of_the_hop's_rate_per_s": {"100 °C": {"r²SCAN": -28.8, "PBEsol": -30.3, "RPBE": -24.2, "spread": 6.1}, "400 °C": {"r²SCAN": -10.0, "PBEsol": -10.8, "RPBE": -7.4, "spread": 3.4}}, "in_r²SCAN": {"start's_distance_from_the_void_Å": 1.2, "at_the_start": {"neighbours": {"N": {"count": 7, "shortest_Å": 2.38, "mean_Å": 2.69}, "Si": {"count": 4, "shortest_Å": 2.93, "mean_Å": 2.98}, "Ta": {"count": 8, "shortest_Å": 3.26, "mean_Å": 3.61}}, "charge_e": 1.77, "volume_Å³": 18.1, "moment_μB": 0.0}, "host_atoms_displaced_over_1_Å_at_the_start": {"N": 2, "Si": 1, "Ta": 1}, "rise_in_the_cell's_pressure_on_insertion_GPa": 0.76, "estimated_change_at_a_relaxed_volume_eV": {"solution_energy": -0.02, "barrier": -0.21}, "at_the_top": {"neighbours": {"N": {"count": 6, "shortest_Å": 2.24, "mean_Å": 2.69}, "Si": {"count": 3, "shortest_Å": 2.7, "mean_Å": 2.93}, "Ta": {"count": 8, "shortest_Å": 3.2, "mean_Å": 3.58}}, "charge_e": 1.67, "volume_Å³": 18.9, "moment_μB": 0.0, "atoms_near": "N -0.05 -1.84 1.28; N -0.84 -0.95 -1.93; Si -0.25 2.57 -0.76; N 2.54 -0.83 0.40; N 1.66 0.70 2.24; N -2.73 0.49 0.87; Si -0.83 -1.19 2.67; Si 2.78 0.87 0.91; N -0.93 0.60 2.91; Ta -1.03 1.10 -2.82; Ta 1.07 -3.02 -0.11; Ta 0.59 2.48 2.03; Ta 1.99 -1.43 2.40; N 2.61 2.31 0.02"}, "moving_most_across_the_top": "the guest", "at_the_end": {"neighbours": {"N": {"count": 7, "shortest_Å": 2.24, "mean_Å": 2.71}, "Si": {"count": 4, "shortest_Å": 2.7, "mean_Å": 3.08}, "Ta": {"count": 8, "shortest_Å": 3.19, "mean_Å": 3.54}}, "charge_e": 1.65, "volume_Å³": 17.7, "moment_μB": 0.0}, "jump_Å": 3.44, "neighbours_left_behind": 13, "other_atoms_that_moved_over_1_Å": ["Si 1.2"], "band": [[0.0, 0.0], [0.1, 0.99], [0.4, 0.85], [1.5, 2.38], [2.6, 3.06], [3.2, 2.87], [3.4, 2.64]], "other_bands'_tops_eV": ["3.29 (unfinished)", "4.18 (unfinished)"], "moved_with_spin": false, "rise_in_the_cell's_pressure_from_start_to_top_GPa": 2.23}}], "run_times": ["a search for paths on the learned potential PET-MAD-S 1.6 (113 atoms): 2,993 s on 16 vCPUs (Intel Xeon).", "r²SCAN relaxations and elastic bands in our DFT code, for a guest in a void, 6 runs (112 to 113 atoms): 227 to 3,212 s each on 16 vCPUs (AMD EPYC 9755, Intel Xeon 6975P-C, Intel Xeon Platinum 8488C).", "searches for saddles and their ends with a learned potential, and not DFT, 8 runs (113 atoms): 9 to 62 s each on one shared H100.", "r²SCAN relaxations and elastic bands in our DFT code, for a guest in a void, 7 runs (113 atoms): 42 to 75 s each on one H100.", "a search for paths on the learned potential PET-MAD-S 1.6, 3 runs (113 atoms): 942 to 2,715 s each on 4 vCPUs (AMD EPYC, Intel Xeon).", "searches for lower electronic states, and single points in r²SCAN, PBEsol and RPBE, in our DFT code, 9 runs (112 to 113 atoms): 43 to 172 s each on one H100.", "r²SCAN relaxation of an element's crystal in our DFT code (4 atoms): 338 s on 8 vCPUs (AMD EPYC).", "PBEsol relaxation of an element's crystal in our DFT code (4 atoms): 19 s on 8 vCPUs (AMD EPYC).", "RPBE relaxation of an element's crystal in our DFT code (4 atoms): 20 s on 8 vCPUs (AMD EPYC).", "searches for lower electronic states, and single points in r²SCAN, PBEsol and RPBE, in our DFT code, 2 runs (112 atoms): 42 to 57 s each on one H200."]}